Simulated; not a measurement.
{"formula": "La2Zn12Al5", "space_group": "R-3m", "property": "orbital make-up of the electronic states", "method": {"name": "r²SCAN, with Löwdin's projections of the states", "program": "our DFT code", "known_error": "In our tests on 61 crystals, our DFT code and VASP agreed within 0.05 eV on a centre and 1 point on a share nine times in ten, but another choice of orbitals often changes a share by 10 to 60% of itself, and typically moves a centre by 0.1 eV, or by 0.3 for an early metal's d and 0.7 for a metal's p."}, "notes": ["Our DFT code projects the states on free atoms' orbitals, made orthogonal by Löwdin's method, and our own script averages over energy, so counts and shares are approximate.", "A shell's centre is the mean energy of the middle 80% of its filled states, over all its element's atoms, and its marks are the means around their 10% and 90% points. Its count includes its share of the bonds, so a formally empty shell has one too.", "In our tests against measurement (in arXiv:1505.05245 and arXiv:2007.11150), r²SCAN put the d states of Zn and Cd 1.6 to 3.2 eV too high.", "Energies are from the Fermi level, and states are counted down to −12 eV, or −17 for La 5d, Zn 3d and Al 3p. A shell may have gaps between its marks, so its centre is a mean and needn't be a level. Weight in a distant band can pull a mark far out, and the centre too.", "Densities of states are of both spins, and are converged to about 5%, except beside narrow peaks and in dips. Those at the Fermi level are averaged over about 0.1 eV, so beside a steep edge they take in its tail.", "The d shell of La is wide enough to take in part of the neighbours' states, so its weight in the filled states and at the Fermi level can be too high.", "The f shell of La is empty in the free atom, so its count is mixed in from other states, and its weight in the filled states and at the Fermi level depends much on the projection."], "caution": "Some of these results are doubtful; see the notes after them.", "values": {"filled_shells": {"La 5d": {"electrons_per_atom": 3.1, "centre_eV": -2.52, "lower_mark_eV": -6.7, "upper_mark_eV": -0.5}, "La 4f": {"electrons_per_atom": 0.2, "centre_eV": -1.38, "lower_mark_eV": -5.3, "upper_mark_eV": -0.1}, "Zn 3d": {"electrons_per_atom": 9.9, "centre_eV": -8.0, "lower_mark_eV": -8.5, "upper_mark_eV": -7.5}, "Al 3p": {"electrons_per_atom": 2.9, "centre_eV": -4.39, "lower_mark_eV": -8.7, "upper_mark_eV": -1.2}}, "states_at_the_fermi_level_per_eV_per_atom": 0.32, "mean_states_per_eV_per_atom_in_ranges_from_the_fermi_level": {"−1.5 to 0 eV": 0.26, "−0.3 to 0 eV": 0.32, "0 to 0.3 eV": 0.28, "0 to 1.5 eV": 0.41}, "shares_at_the_fermi_level_percent": {"La 5d": 21, "Al 3p": 19, "La 4f": 6, "Zn 3d": 2, "the rest": 52}, "states_at_the_fermi_level_per_eV_per_atom_of_its_element": {"La 5d": 0.65, "La 4f": 0.18, "Zn 3d": 0.011, "Al 3p": 0.23}}, "structure": {"cell": {"a": 9.091, "c": 13.392}, "sites": [["La", "6c", 0, 0, 0.3355], ["Zn", "18f", 0.2912, 0, 0], ["Zn", "18h", 0.1625, 0.8375, 0.488], ["Al", "6c", 0, 0, 0.0988], ["Al", "9d", 0.5, 0, 0.5]], "relaxed_in": "r²SCAN", "starting_structure": "a calculated one from the Alexandria database"}, "ground_state": {"method": "r²SCAN", "program": "our DFT code", "energy_above_hull_meV_per_atom": 38, "magnetic_order": "none"}, "notes_on_the_results": {"notes": ["Within 1.5 eV of the Fermi level the density of states, per eV and atom and averaged over about 0.1 eV, is highest (0.56) at the upper end of that range. Within 1.5 eV of the Fermi level it is lowest (0.17) at −0.65 eV.", "The rest of the states lies in shells that aren't named, such as most elements' outer s, or in no orbital, as between the atoms. At the Fermi level it is so large that the named shells are a poor description. Most metals' empty p shells aren't projected on, so their neighbours' counts and shares take in part of that weight."]}, "run_times": {"this_property": ["Our DFT code, r²SCAN single point with density of states (19 atoms, 6×6×6 k-mesh, 10×10×10 k-mesh for the density of states): 33 s on 16 vCPUs (AMD EPYC)."]}}